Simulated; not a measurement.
{"formula": "Ba12In3O4", "space_group": "Im-3", "property": "relaxed structure and formation energy", "method": {"name": "r²SCAN+rVV10", "program": "dft", "known_error": "On compounds with a large volume per atom in our tests, it missed measured formation enthalpies by 0.06 eV per atom and volumes by 1.7% on average. Its competing phases and elements may have used one too. Put on one zero, their energies agreed within 0.13 meV per atom in nine of ten, but about one magnetic run in fifty ended in another state."}, "notes": ["The hull is built from a list of measured and predicted phases of these elements, in the same method. Most of those were relaxed by a learned potential and then loosely by DFT, which in a few left the potential's cell as it was.", "The states at the Fermi level are averaged over about 0.1 eV.", "The formation energy is relative to bcc Ba, fcc In and O₂ molecules."], "values": {"formation_energy_eV_per_atom": -1.414, "energy_above_hull_meV_per_atom": 20, "cohesive_energy_eV_per_atom": 3.84, "band_gap_eV": 0.0, "states_at_fermi_level_per_eV_per_atom": 0.55, "unenhanced_sommerfeld_coefficient_mJ_per_K2_per_mol_of_atoms": 1.3, "density_g_per_cm3": 5.19, "volume_Å3_per_atom": 34.66, "magnetic_order": "none", "dimensions_of_bonding": 3, "is_polar": false, "nearest_neighbours_Å": {"Ba–O": 2.75, "Ba–In": 3.7}, "neighbours": {"Ba": "2 O at 2.75 Å (172° apart), 3 In (1 at 3.70, 1 at 3.81 and 1 at 4.05 Å) and 8 Ba (4 at 3.81 and 4 at 3.96 Å)", "In": "12 Ba (4 at 3.70, 4 at 3.81 and 4 at 4.05 Å) [cuboctahedron]", "O": "6 Ba at 2.75 Å [OBa₆ octahedron]"}, "lowest_mixture_of_other_formulas": [{"formula": "Ba3InO", "space_group": "Pm-3m", "share_of_atoms": 0.789, "formation_energy_eV_per_atom": -1.438, "structure_is_from": "OQMD"}, {"formula": "BaO", "space_group": "Fm-3m", "share_of_atoms": 0.105, "formation_energy_eV_per_atom": -2.831, "structure_is_from": "the Materials Project"}, {"formula": "Ba", "share_of_atoms": 0.105}], "energy_above_that_mixture_meV_per_atom": 20}, "structure": {"cell": {"a": 10.962}, "sites": [["Ba", "24g", 0, 0.2431, 0.2658], ["In", "6b", 0, 0.5, 0.5], ["O", "8c", 0.25, 0.25, 0.25]], "relaxed_in": "r²SCAN+rVV10", "before_relaxation": {"source": "a calculated one from the Alexandria database", "space_group": "Im-3", "cell": {"a": 11.153}, "sites": [["Ba", "24g", 0, 0.2366, 0.2713], ["In", "6b", 0, 0.5, 0.5], ["O", "8c", 0.25, 0.25, 0.25]]}}, "notes_on_the_results": {"notes": ["DFT reaches this structure both by itself and after a learned potential has taken the relaxation's first steps. No distortion of lower symmetry was looked for, except any that an order of spins or orbitals brings, so the crystal may be unstable against one.", "Another structure of this formula, one from Alexandria in space group Im-3m, lies 1 meV per atom above the crystal, which counts as a tie, and has nearly the same volume.", "No lower state came from starting with parallel or opposed spins. The first, coarse run had moments, which died in the relaxation."]}, "run_times": {"relaxation_and_ground_state": ["The learned potential PET-MAD, first guess at the structure, which DFT may not use (19 atoms): 13 s on 4 vCPUs (AMD EPYC).", "r²SCAN+rVV10 single point, 2 runs (19 atoms, 3×3×3 k-mesh, spin-polarised): 26 to 30 s each on 4 vCPUs (AMD EPYC).", "r²SCAN+rVV10 single point, 7 runs: from 7 s (19 atoms, 5×5×5 k-mesh, light settings) to 29 s (19 atoms, 5×5×5 k-mesh, spin-polarised, light settings) on 16 vCPUs (AMD EPYC), summing to 99 s.", "r²SCAN+rVV10 relaxation, 5 runs (19 atoms, spin-polarised): from 16 s (3×3×3 k-mesh, 4 steps) to 31 s (4×4×4 k-mesh, 5 steps) on 16 vCPUs (AMD EPYC), summing to 1.8 min.", "r²SCAN+rVV10 single point with band energies (19 atoms, 5×5×5 k-mesh, bands at 38 k-points): 13 s on 16 vCPUs (AMD EPYC).", "Together these used 64 vCPU-minutes."]}}